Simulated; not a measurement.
{"formula": "Er6MnBi2", "space_group": "P-62m", "property": "electric field gradients and quadrupole couplings", "method": {"name": "r²SCAN+rVV10", "program": "our DFT code", "known_error": "In our tests on 74 crystals, none a known magnet or with a U, 83 quadrupole couplings lay typically 10% from the measured ones, but small ones can be far off, and in four salts with nearly degenerate d orbitals Fe's Mössbauer splittings were mostly 1.6 to 3 times too large."}, "notes": ["The gradients are for atoms at rest. Vzz is the tensor's principal value of largest size. A coupling is the size of eQVzz/h, for the isotope's tabulated quadrupole moment Q (Stone, IAEA, INDC(NDS)-0833, 2021, and for Bi arXiv:2503.19488). A site's number counts its element's sites in the structure's order. The gradients are calculated with harder PAW data than usual, which can change the gradients at elements other than Bi by about a tenth.", "Spin–orbit coupling is left out, which can move the gradients at and beside Bi. In our tests it moved some heavy elements' by next to nothing, and Bi's in Bi₂Se₃ by over half.", "The gradients are those of the magnetic state, whose order, uneven filling of the orbitals or slight distortion can give a site a gradient or an asymmetry that the structure's symmetry forbids. Where it makes a site's atoms differ, the largest is given. An NQR line leaves out the hyperfine field of that order, which would split it.", "In our tests on five metals of lanthanides with 4f in the core, each relaxed in both codes, our DFT code's and VASP's gradients at atoms other than the lanthanide and Pt differed by up to a quarter, and small ones and their asymmetries by more.", "Any hyperfine field from the 4f moments of Er is left out.", "The remaining notes are on the crystal's structure and ground state.", "Er is calculated as trivalent, with its 4f electrons held in the core, so their moment and levels are left out. Its PAW file is pslibrary's, regenerated with an added f projector that was set by agreement with VASP.", "The ground state's values with spin–orbit coupling are our DFT code's without it, plus the changes that VASP finds in r²SCAN, since our DFT code can't add it with our PAW files that hold 4f electrons in the core.", "r²SCAN+rVV10 can give a metal moments that are too large, or that the real one lacks, and can choose the wrong order."], "caution": "Some of these results are doubtful; see the notes after them.", "structure": {"cell": {"a": 8.113, "c": 4.307}, "sites": [["Er", "3f", 0.3975, 0, 0], ["Er", "3g", 0.7635, 0, 0.5], ["Mn", "1a", 0, 0, 0], ["Bi", "2d", "1/3", "2/3", 0.5]], "relaxed_in": "r²SCAN+rVV10", "starting_structure": "a calculated one from the Materials Project"}, "values": {"sites": {"Er1": {"Vzz_1e21_V_per_m2": null}, "Er2": {"Vzz_1e21_V_per_m2": null}, "Mn": {"Vzz_1e21_V_per_m2": 0.14, "asymmetry": 0.0, "isotope": "55Mn", "quadrupole_coupling_size_MHz": 1.11, "highest_NQR_line_MHz": 0.334}, "Bi": {"Vzz_1e21_V_per_m2": 1.25, "asymmetry": 0.0, "Vzz_axis": "along c", "isotope": "209Bi", "quadrupole_coupling_size_MHz": 12.8, "highest_NQR_line_MHz": 2.13}}}, "ground_state": {"method": "r²SCAN+rVV10", "program": "our DFT code", "energy_above_hull_meV_per_atom": 0, "magnetic_order_without_4f_moments": "ferrimagnetic"}, "notes_on_the_results": {"notes": ["In 10²¹ V/m², Vzz comes out as −9.25 (asymmetry 0.32) at Er1 and +4.65 (asymmetry 0.10) at Er2. That isn't given as a value, since the 4f electrons are frozen as a round shell, which leaves out their own gradient.", "By Löwdin's projections, Bi's p orbital along the axis of Vzz holds 1.30 electrons, and the two across it 1.29 each on average. These counts move charge from anions to cations, so they compare only between sites with like neighbours, and to about 0.03 electron. In our tests an imbalance of under 0.2 electron followed the gradient poorly.", "At Mn, a coarser mesh of k-points may change the gradient by up to a quarter, or by 0.04 × 10²¹ V/m² where it is small."]}, "run_times": {"this_property": ["Our DFT code, r²SCAN+rVV10 single point with electric field gradients, 2 runs (9 atoms, spin-polarised, 800 eV cutoff): 2.7 min (960 k-points) and 4.1 min (1,900 k-points) on 16 vCPUs (AMD EPYC).", "Our DFT code, r²SCAN+rVV10 single point (9 atoms, 432 k-points, spin-polarised): 53 s on 16 vCPUs (AMD EPYC).", "Together these used 2.0 vCPU-hours."]}}